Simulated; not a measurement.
{"formula": "FeCoZnGe", "space_group": "I-4m2", "property": "electric field gradients and quadrupole couplings", "method": {"name": "r²SCAN", "program": "dft", "known_error": "In our tests on 74 crystals, none a known magnet or with a U, 83 quadrupole couplings lay typically 10% from the measured ones, but small ones can be far off, and in four salts with nearly degenerate d orbitals Fe's Mössbauer splittings were mostly 1.6 to 3 times too large."}, "notes": ["The gradients are for atoms at rest. Vzz is the tensor's principal value of largest size. A coupling is the size of eQVzz/h, for the isotope's tabulated quadrupole moment Q (Stone, IAEA, INDC(NDS)-0833, 2021).", "The gradients are those of the magnetic state, whose order, uneven filling of the orbitals or slight distortion can give a site a gradient or an asymmetry that the structure's symmetry forbids. Where it makes a site's atoms differ, the largest is given. An NQR line leaves out the hyperfine field of that order, which would split it.", "The remaining notes are on the crystal's structure and ground state.", "r²SCAN puts the magnetic metals Cr, Fe and Co too low in energy beside many of their compounds, so one that has been made can seem unstable, most of all where that element is among its competing phases.", "r²SCAN can give a metal moments that are too large, or that the real one lacks, and can choose the wrong order."], "caution": "Some of these results are doubtful; see the notes after them.", "structure": {"cell": {"a": 3.892, "c": 6.359}, "sites": [["Fe", "2a", 0, 0, 0], ["Co", "2b", 0, 0, 0.5], ["Zn", "2c", 0, 0.5, 0.25], ["Ge", "2d", 0, 0.5, 0.75]], "relaxed_in": "r²SCAN", "starting_structure": "a calculated one from the Open Quantum Materials Database"}, "values": {"sites": {"Fe": {"Vzz_1e21_V_per_m2": -1.32, "asymmetry": 0.0}, "Co": {"Vzz_1e21_V_per_m2": 5.0, "asymmetry": 0.0, "Vzz_axis": "along c", "isotope": "59Co", "quadrupole_coupling_size_MHz": 50.8, "highest_NQR_line_MHz": 10.9}, "Zn": {"Vzz_1e21_V_per_m2": -2.5, "asymmetry": 0.0, "isotope": "67Zn", "quadrupole_coupling_size_MHz": 7.38, "highest_NQR_line_MHz": 2.21}, "Ge": {"Vzz_1e21_V_per_m2": -3.17, "asymmetry": 0.0, "isotope": "73Ge", "quadrupole_coupling_size_MHz": 15.0, "highest_NQR_line_MHz": 2.5}}}, "ground_state": {"method": "r²SCAN", "program": "dft", "energy_above_hull_meV_per_atom": 181, "magnetic_order": "antiferromagnetic"}, "notes_on_the_results": {"notes": ["By Löwdin's projections, Co's d orbitals hold 8.10 electrons, and dxy + dx²−y² − (dxz + dyz)/2 − dz² is +0.09, with z along the axis of Vzz. These counts move charge from anions to cations, so they compare only between sites with like neighbours, and to about 0.03 electron. A positive imbalance makes Vzz more positive, but uneven p orbitals, which aren't counted, often outweigh it.", "At Fe, Zn and Ge, a coarser mesh of k-points may change the gradient by up to a quarter, or by 0.04 × 10²¹ V/m² where it is small.", "The remaining notes are on the crystal's structure and ground state.", "The crystal's relaxation began in space group F-43m with 4 atoms in the primitive cell, and didn't keep that symmetry."]}, "run_times": {"this_property": ["r²SCAN single point with electric field gradients, 2 runs (8 atoms, spin-polarised): 35 s (1,792 k-points) and 90 s (4,050 k-points) on 16 vCPUs (Intel Xeon).", "r²SCAN single point (8 atoms, 968 k-points, spin-polarised): 2.7 min on 4 vCPUs (Intel Xeon).", "Together these used 44 vCPU-minutes."]}}